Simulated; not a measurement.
{"formula": "Hf3Al3C5", "space_group": "P6_3/mmc", "property": "surface energy and work function", "of": {"face": "(1 0 -1 0)", "termination": "Al2C (out of Hf2Al2C3), with AlC2 (out of Hf2Al2C4) at 0.96 Å, 2 Hf (out of Hf2Al2C3) at 1.92 Å, Al2C3 (out of Hf2Al2C3) at 2.87 Å, Hf2AlC2 (out of Hf2Al2C4) at 3.83 Å, Hf2C2 (out of Hf2Al2C3) at 4.79 Å and Hf2Al2C3 at 5.75 Å beneath it as cut"}, "method": {"name": "r²SCAN on a slab", "program": "dft", "known_error": "In our r²SCAN tests, work functions were 0.2 eV too low on average and up to 0.7 (37 faces of 16 crystals), and five elements' mean surface energies within 21% of measurement; compounds' are untested."}, "notes": ["The surface stress is rough: in our test on one face of a metal, it went from 0.8 to 1.9 N/m with the mesh and the thickness.", "The cut isn't flat, but goes round some atoms.", "The cut breaks 22.0 Hf–Hf (3.22 to 3.32 Å), 13.2 Hf–C (2.27 to 2.46 Å), 8.8 Hf–Al (2.95 Å) and 6.6 Al–C (1.92 to 2.04 Å) bonds per nm², for the two new faces together.", "The slab is bare and stoichiometric. A learned potential (PET-OMat) chose its cut and starting positions, from which r²SCAN relaxed it, with its middle held. A reconstruction may have been missed, and no other thickness was tried.", "The values leave out spin–orbit coupling."], "values": {"surface_energy_J_per_m2": 2.35, "work_function_eV": 3.1, "tensile_surface_stress_averaged_over_directions_N_per_m": 2.8, "outer_atoms_move_out_from_slab_middle_A": {"Al": -0.16, "C": 0.05}}, "structure": {"cell": {"a": 3.319, "c": 27.392}, "sites": [["Hf", "2a", 0, 0, 0], ["Hf", "4f", "1/3", "2/3", 0.5944], ["Al", "2b", 0, 0, 0.25], ["Al", "4f", "1/3", "2/3", 0.1765], ["C", "2c", "1/3", "2/3", 0.25], ["C", "4e", 0, 0, 0.151], ["C", "4f", "1/3", "2/3", 0.0497]], "relaxed_in": "r²SCAN", "starting_structure": "a calculated one from the Materials Project", "slab": {"atoms": 88, "thickness_A": 11.5, "surface_cell": {"a": 3.32, "b": 27.39, "gamma": 90.0}}}, "ground_state": {"method": "r²SCAN", "program": "dft", "energy_above_hull_meV_per_atom": 0, "magnetic_order": "none"}, "run_times": {"this_property": ["The learned potential PET-OMat, first guess at the structure, which DFT may not use (22 atoms): 12 s on 4 vCPUs (AMD EPYC).", "The learned potential PET-OMat, screening and relaxations of candidate slabs, 4 runs: from 53 s (at most 112 atoms, 1 face) to 3.9 min (at most 200 atoms, 6 faces) on 16 vCPUs, summing to 8.6 min.", "r²SCAN relaxation in a fixed cell, 3 runs (cell with vacuum): from 22 s (22 atoms, 121 k-points, 5 steps) to 4.8 min (88 atoms, 22 k-points, 7 steps) on 16 vCPUs (AMD EPYC), summing to 8.7 min.", "r²SCAN single point, 6 runs: from 15 s (22 atoms, 867 k-points) to 4.8 min (88 atoms, 34 k-points, cell with vacuum) on 16 vCPUs, summing to 11 min.", "Together these used 7.7 vCPU-hours.", "These runs were for 3 cuts of its faces together."]}}